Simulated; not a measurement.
{"formula": "Ca3WN4", "space_group": "Pmn2_1", "property": "orbital make-up of the electronic states", "method": {"name": "r²SCAN, with Löwdin's projections of the states", "program": "our DFT code", "known_error": "In our tests on 61 crystals, our DFT code and VASP agreed within 0.05 eV on a centre and 1 point on a share nine times in ten, but another choice of orbitals often changes a share by 10 to 60% of itself, and typically moves a centre by 0.1 eV, or by 0.3 for an early metal's d and 0.7 for a metal's p."}, "notes": ["Our DFT code projects the states on free atoms' orbitals, made orthogonal by Löwdin's method, and our own script averages over energy, so counts and shares are approximate.", "A shell's centre is the mean energy of the middle 80% of its filled states, over all its element's atoms, and its marks are the means around their 10% and 90% points. Its count includes its share of the bonds, so a formally empty shell has one too.", "What a shell has below the lowest energy that is counted, as in the 2s bands of N, O and F, is left out, so its count can be short.", "Energies are from the valence-band top, and states are counted down to −12 eV. A shell may have gaps between its marks, so its centre is a mean and needn't be a level. Weight in a distant band can pull a mark far out, and the centre too.", "The shares of the highest filled and the lowest empty state are means over any states that are degenerate with them. Those within 0.3 eV can differ, since a flatter band nearby can outweigh that state.", "The rest of the states lies in shells that aren't named, such as most elements' outer s, or in no orbital, as between the atoms. Most metals' empty p shells aren't projected on, so their neighbours' counts and shares take in part of that weight.", "The empty d shell of Ca is projected on for the shares, and not for the counts.", "The d shell of Ca is wide enough to take in part of the neighbours' states, so its weight in the filled states can be too high.", "These states are calculated without spin–orbit coupling, which would split W 5d.", "The remaining notes are on the crystal's structure and ground state.", "The gap in r²SCAN is typically 20 to 30% too narrow, by our tests."], "structure": {"cell": {"a": 7.631, "b": 6.594, "c": 5.235}, "sites": [["Ca", "2a", 0, 0.152, 0], ["Ca", "4b", 0.2438, 0.3277, 0.4998], ["W", "2a", 0, 0.8243, 0.459], ["N", "2a", 0, 0.1048, 0.5358], ["N", "2a", 0, 0.8208, 0.1086], ["N", "4b", 0.2115, 0.6875, 0.54]], "relaxed_in": "r²SCAN", "starting_structure": "a calculated one from the Open Quantum Materials Database"}, "values": {"filled_shells": {"W 5d": {"electrons_per_atom": 3.5, "centre_eV": -3.03, "lower_mark_eV": -3.4, "upper_mark_eV": -2.5}, "N 2p": {"electrons_per_atom": 4.5, "centre_eV": -1.63, "lower_mark_eV": -3.2, "upper_mark_eV": -0.3}}, "shares_within_0.3_eV_of_the_valence_band_top_percent": {"N 2p": 87, "Ca 3d": 9, "the rest": 3}, "shares_within_0.3_eV_of_the_conduction_band_bottom_percent": {"Ca 3d": 48, "W 5d": 18, "N 2p": 10, "the rest": 24}, "shares_of_the_highest_filled_state_percent": {"N 2p": 88, "Ca 3d": 10, "the rest": 2}, "shares_of_the_lowest_empty_state_percent": {"Ca 3d": 67, "W 5d": 18, "N 2p": 9, "the rest": 6}}, "ground_state": {"method": "r²SCAN", "program": "our DFT code", "energy_above_hull_meV_per_atom": 0, "magnetic_order": "none"}, "run_times": {"this_property": ["Our DFT code, r²SCAN single point with density of states, 2 runs (16 atoms, 80 k-points, 792-point k-mesh for the density of states): 40 to 43 s each on 16 vCPUs (AMD EPYC).", "Of these, the runs added for the analysis of the shells (methods run: r²SCAN) used 11 vCPU-minutes.", "Of these, the runs added for the analysis of the band edges (methods run: r²SCAN) used 11 vCPU-minutes.", "A calculation may also rest on runs that weren't added for it."]}}